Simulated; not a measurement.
{"formula": "Ba2YNpO6", "space_group": "C2/m", "property": "refractive index and optical absorption", "method": {"name": "r²SCAN by independent particles, moved to HSE06's gap, without excitons, local fields, phonons or spin–orbit coupling", "program": "dft", "known_error": "We have no test on magnets, and in our tests on 54 other crystals with direct gaps over 1.2 eV, it missed the refractive index measured below the gap by 3% on average."}, "notes": ["Spin–orbit coupling, which is left out, splits a partly filled f shell, and may change the gap and this spectrum markedly.", "The onsets share the error of HSE06's gap. We have no test on such magnets, and in our tests on four magnetic dioxides of actinides HSE06 missed the measured gap by 0.3 eV on average.", "The remaining notes are on the crystal's structure and ground state.", "A partly filled 5f shell has several states in r²SCAN, and a calculation can end in one that is up to 0.1 eV per atom above the lowest, with another gap and another ranking of the magnetic orders. An order of the 5f electrons can distort a crystal far more here than it really does: in our tests it strained a cubic one by 3.5%.", "The ground state's moments on neptunium are the spins alone, without the orbital moments that spin–orbit coupling brings. The real moments on neptunium, and their order, may be quite different, or they may vanish.", "r²SCAN puts the filled 5f levels of neptunium too high and the empty ones too low, so the real gap may be much wider than r²SCAN's, as it was by 1.5 to 2 eV in our tests of three dioxides.", "With spin–orbit coupling a gap in r²SCAN is usually too narrow, so it needn't be nearer the real one than the gap without.", "r²SCAN can choose the wrong magnetic order, or give one to a crystal that really has none."], "caution": "The crystal's structure or ground state is in some doubt; see the notes after the results.", "values": {"refractive_index_at_long_wavelengths": 1.97, "electronic_permittivity": 3.87, "refractive_index_at_589_nm": 2.0, "refractive_index_at_589_nm_by_polarisation": {"at 63° from c": 2.0, "nearly perpendicular to the ac plane": 2.0, "at 27° from a": 2.01}, "birefringence_at_long_wavelengths": 0.016, "birefringence_at_589_nm": 0.018, "abbe_number": 38, "onset_of_direct_absorption_at_1_per_μm_eV": 4.62, "onset_above_band_gap_eV": 1.53, "onset_of_direct_absorption_at_10_per_μm_eV": 5.63, "direct_absorption_at_589_nm_per_μm": 0, "efficiency_of_an_ideal_solar_cell_0.5_μm_thick_by_direct_absorption_percent": 0.8}, "structure": {"cell": {"a": 10.601, "b": 6.12, "c": 6.189, "beta": 125.44}, "sites": [["Ba", "4i", 0.2511, 0, 0.758], ["Y", "2a", 0, 0, 0], ["Np", "2d", 0, 0.5, 0.5], ["O", "4i", 0.2573, 0, 0.3263], ["O", "8j", 0.0394, 0.2565, 0.7837]], "relaxed_in": "r²SCAN", "starting_structure": "a calculated one from the Alexandria database"}, "ground_state": {"method": "r²SCAN", "program": "dft", "energy_above_hull_meV_per_atom": 0, "magnetic_order": "antiferromagnetic", "kind_of_order_is_decided_in_this_method": false}, "notes_on_the_results": {"notes": ["Every transition is moved up by 2.00 eV, which makes the least direct gap 3.09 eV, as in HSE06. That is also its band gap.", "The transition across r²SCAN's least direct gap is forbidden or nearly so: its Kane energy 2|p|²/m is under 0.01 eV. No transition at that point up to 3.0 eV higher has a mean Kane energy of 1 eV.", "Direct absorption that is under 1 per μm, but can still matter in a thick piece, begins at the least direct gap of 3.09 eV.", "Some polarisation reaches 1 per μm at 3.55 eV, and each has done so by 4.34 eV. But they don't all reach it at once until 5.22 eV.", "Up to 10 eV, the mean ε₂, smoothed, has peaks of 2.4 at 6.0 eV, 3.2 at 7.9 eV and 7.4 at 9.7 eV.", "Sunlight (AM1.5G) offers 1.4 mA/cm² above the band gap of 3.09 eV, of which a film 500 nm thick on a mirror, with no reflection at its front, absorbs 0.3. With only the radiative loss of a perfect absorber with that gap, a film's efficiency would be 0.8%. That is as uncertain as the absorption near the edge.", "The shift exceeds the gap that it corrects, so the strength of the absorption near the edge is uncertain. Where that absorption is strong, the index is uncertain too, even at long wavelengths. In a magnet one shift for all transitions is crude, and those within an ion's own shell, which colour many such crystals, are missing. With Np, spin–orbit coupling could lower the edge by as much as 1.2 eV. If p, d or f levels of Np form a band edge, spin–orbit coupling mixes them, which can brighten a weak or forbidden transition, though not one that parity forbids, and can shrink the spread between polarisations. r²SCAN misplaces the f levels of Np, so the transitions from or to them are unreliable.", "The remaining notes are on the crystal's structure and ground state.", "The crystal's relaxation began in space group I4/m with 10 atoms in the primitive cell, and didn't keep that symmetry.", "The magnetic order is undecided, since the lowest states are too close to rank with confidence.", "The gap depends on the order: in r²SCAN and on the same k-points, another state, with a net moment of 2.0 μB per formula unit, has a gap that is 0.11 eV narrower."]}, "run_times": {"this_property": ["HSE06 single point with band energies, 2 runs (20 atoms, 24 k-points, bands at 2 k-points, spin-polarised): 15 to 16 min each on 16 vCPUs.", "PBEsol+U single point, 2 runs (20 atoms, 12 k-points, spin-polarised): 26 s to 2.0 min each on 4 vCPUs (Intel Xeon).", "PBEsol+U single point (20 atoms, 12 k-points, spin-polarised): 59 s on 16 vCPUs (Intel Xeon).", "PBEsol+U search for the lowest filling of the orbitals (20 atoms, 12 k-points, spin-polarised, light settings): 2.7 min on 4 vCPUs (Intel Xeon).", "r²SCAN single point with independent-particle optics, 2 runs (20 atoms, 108 k-points, spin-polarised): 97 s (1 k-point for the optics, 81 empty bands) and 29 min (121 empty bands) on 16 vCPUs (Intel Xeon).", "Together these used 17 vCPU-hours."]}}